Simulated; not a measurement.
{"formula": "NpF3", "space_group": "P6_3/mmc", "property": "relaxed structure and formation energy", "method": {"name": "r²SCAN+U (U = 1 eV on Np)", "program": "dft", "known_error": "On 18 oxides and halides of Np and Pu in our tests, each left out of the fit of its elements' energies, it missed measured formation enthalpies by 0.04 eV per atom on average, but, partly against estimated enthalpies, it put some halides 0.05 to 0.27 too low."}, "notes": ["A learned potential took the relaxation's first steps, and DFT finished it. No distortion of lower symmetry was looked for, except any that an order of spins or orbitals brings, so the crystal may be unstable against one.", "The values with spin–orbit coupling rest on a further run, with no atom moved and the spins started along c. All the others leave it out.", "The hull is built from a list of measured and predicted phases of these elements, in the same method. Most of those were relaxed by a learned potential and then loosely by DFT, which in a few left the potential's cell as it was.", "The energies of the metals with a U, and of O₂, F₂ and Cl₂, each have a shift that is fitted to measured formation enthalpies.", "In our tests on halides, partly against estimated enthalpies, the method favoured trivalent Np too much, by up to 0.25 eV per atom, which bears on the energy above the hull.", "A label such as F1 counts that element's sites, in the structure's order.", "The formation energy is relative to Np's fitted energy and F₂'s fitted energy.", "A real form can lie above another if it is made at high pressure or temperature. DFT can also misrank two forms, as r²SCAN puts rutile above anatase, and hcp Co above bcc.", "The moments on neptunium are the spins alone, without the orbital moment, which opposes the spin and is usually as large or larger. The real moments on neptunium, and their order, may be quite different, or they may vanish.", "Neptunium has no stable isotope, so this crystal is radioactive.", "The formation energy isn't corrected for spin–orbit coupling.", "In our tests on NpO₂ and PuO₂, the gap in r²SCAN+U was 0.9 to 1.4 eV too narrow (against the measured gaps in McCleskey et al., J. Appl. Phys. 113, 013515, 2013).", "With spin–orbit coupling a gap in r²SCAN+U is usually too narrow, so it needn't be nearer the real one than the gap without.", "r²SCAN+U can choose the wrong magnetic order, or give one to a crystal that really has none."], "caution": "Some of these results are doubtful; see the notes after them.", "values": {"formation_energy_eV_per_atom": -4.167, "energy_above_hull_meV_per_atom": 42, "band_gap_eV": 2.9, "gap_is_direct": false, "least_direct_gap_eV": 2.92, "density_g_per_cm3": 9.05, "volume_Å3_per_atom": 13.48, "magnetic_order": "ferromagnetic", "kind_of_order_is_decided_in_this_method": true, "net_moment_μB_per_formula_unit": 4.0, "band_gap_with_spin_orbit_eV": 2.76, "dimensions_of_bonding": 3, "is_polar": false, "nearest_neighbours_Å": {"Np–F": 2.39}, "neighbours": {"Np": "11 F (3 at 2.39, 2 at 2.40 and 6 at 2.69 Å)", "F1": "3 Np at 2.39 Å", "F2": "4 Np (1 at 2.40 and 3 at 2.69 Å)"}, "lowest_mixture_of_other_formulas": [{"formula": "NpF4", "space_group": "C2/c", "share_of_atoms": 0.938, "formation_energy_eV_per_atom": -3.96, "structure_is_from": "OQMD"}, {"formula": "Np", "share_of_atoms": 0.062}], "energy_above_that_mixture_meV_per_atom": -455}, "measured": ["Measured on NpF3 (hexagonal, P-3c1): density 9.12 g/cm³.", "Measured on NpF3 (hexagonal, P-3c1): density 8.95 g/cm³."], "structure": {"cell": {"a": 4.136, "c": 7.281}, "sites": [["Np", "2c", "1/3", "2/3", 0.25], ["F", "2b", 0, 0, 0.25], ["F", "4f", "1/3", "2/3", 0.5799]], "relaxed_in": "r²SCAN+U (U = 1 eV on Np)", "before_relaxation": {"source": "a calculated one from the Materials Project", "space_group": "P6_3/mmc", "cell": {"a": 4.122, "c": 7.301}, "sites": [["Np", "2c", "1/3", "2/3", 0.25], ["F", "2b", 0, 0, 0.25], ["F", "4f", "1/3", "2/3", 0.5801]]}}, "notes_on_the_results": {"notes": ["The lowest orders that were compared lie within 1 meV per magnetic atom of each other, so in this method the crystal would order only below about 10 K, if at all, unless other pairs of spins couple more strongly.", "The crystal lies 42 meV per atom above another structure of this formula, one built by analogy in space group P6_3cm. That structure has a formation energy of −4.209 eV per atom and 13.3 Å³ per atom, and is listed with 24 atoms in its primitive cell. On its own mesh of k-points, that structure's gap is 3.0 eV in r²SCAN+U (a full calculation may find another magnetic order, and a gap that differs by about 1 eV).", "The relaxed crystal is itself among the listed phases, one from the Materials Project, and the Materials Project or the COD lists a sample in its space group.", "The lowest calculated mixture of competing phases rests on the fitted energy of Np, with which that metal's compounds can be off by 1 eV for each of its atoms. Alloys and other metal-rich compounds of Np are left out in r²SCAN+U, and one of them might lower the mixture.", "An order of the f orbitals strains the crystal by up to 1.5% and shifts atoms by up to 0.04 Å, which is averaged out in the structure that is given. Before that averaging, Np has 11 F at 2.39 to 2.80 Å.", "Occupations of the f shells' natural orbitals, out of 1 for each spin, with U = 1 eV on Np: Np, majority 1.00 × 4, 0.04, 0.03, 0.01 and minority 0.03 × 2, 0.01 × 5. These 5f orbitals are found without spin–orbit coupling, which would mix them, so the real states are combinations of them.", "The electrons with a U may settle in several states, and this is the lowest that a search found in this cell. The orbitals with a U have less symmetry than the starting structure, and the atoms were free to follow. An order of f orbitals can distort a crystal far more here than it really does.", "The band gap is indirect, from K to M. Both edges of the gap belong to the majority spin. The least direct gap within one spin lies at a point near k = (0.4, 0.2, 0). Here k is in the reciprocal axes of the conventional cell."]}, "run_times": {"relaxation_and_ground_state": ["r²SCAN+U single point, 19 runs (spin-polarised): from 14 s (8 atoms, 50 k-points, light settings) to 52 s (8 atoms, 144 k-points) on 4 vCPUs (AMD EPYC), summing to 8.6 min.", "r²SCAN+U single point, 6 runs (spin-polarised): from 16 s (16 atoms, 54 k-points, light settings) to 99 s (32 atoms, 96 k-points) on 16 vCPUs (AMD EPYC), summing to 3.4 min.", "r²SCAN+U search for the lowest filling of the orbitals, 3 runs (8 atoms, spin-polarised, light settings): from 12 s (24 k-points) to 2.3 min (32 k-points) on 4 vCPUs (AMD EPYC), summing to 4.7 min.", "r²SCAN+U relaxation (8 atoms, 144 k-points, spin-polarised, 12 steps): 3.5 min on 4 vCPUs (AMD EPYC).", "r²SCAN+U relaxation, 5 runs (spin-polarised): from 43 s (8 atoms, 96 k-points, 6 steps) to 99 s (8 atoms, 96 k-points, 16 steps) on 16 vCPUs (AMD EPYC), summing to 4.9 min.", "r²SCAN+U single point with band energies, 2 runs (8 atoms, 384 k-points, spin-polarised): 25 s (bands at 29 k-points) and 28 s (bands at 162 k-points) on 16 vCPUs (AMD EPYC).", "r²SCAN+U single point with band energies (8 atoms, 64 k-points, bands at 17 k-points, spin-polarised): 22 s on 4 vCPUs (AMD EPYC).", "r²SCAN+U+SOC single point with band energies (8 atoms, 64 k-points, bands at 17 k-points): 2.2 min on 4 vCPUs (AMD EPYC).", "r²SCAN+U+SOC single point with band energies (8 atoms, 64 k-points, with a search for the band edges over many further k-points): 2.0 min on 16 vCPUs (AMD EPYC).", "Together these used 4.3 vCPU-hours."]}}